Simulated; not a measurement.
{"formula": "Ca3Co(CN)3", "space_group": "P6_3/m", "property": "electric field gradients and quadrupole couplings", "method": {"name": "r²SCAN", "program": "dft", "known_error": "In our tests on 74 crystals, 83 quadrupole couplings of various elements lay typically 10% from the measured ones, and within 25% four times in five, though small ones can be far off."}, "notes": ["The gradients are for atoms at rest. Vzz is the tensor's principal value of largest size. A coupling is the size of eQVzz/h, for the isotope's tabulated quadrupole moment Q (Stone, IAEA, INDC(NDS)-0833, 2021).", "The remaining notes are on the crystal's structure and ground state.", "The gap in r²SCAN is typically 20 to 30% too narrow, by our tests."], "caution": "Some of these results are doubtful; see the notes after them.", "values": {"sites": {"Ca": {"Vzz_1e21_V_per_m2": 2.83, "asymmetry": 0.41, "isotope": "43Ca", "quadrupole_coupling_size_MHz": 2.8, "highest_NQR_line_MHz": 0.589}, "Co": {"Vzz_1e21_V_per_m2": 0.41, "asymmetry": 0.0, "Vzz_axis": "along c", "isotope": "59Co", "quadrupole_coupling_size_MHz": 4.2, "highest_NQR_line_MHz": 0.899}, "C": {"Vzz_1e21_V_per_m2": -5.13, "asymmetry": 0.26}, "N": {"Vzz_1e21_V_per_m2": 3.4, "asymmetry": 0.96, "isotope": "14N", "quadrupole_coupling_size_MHz": 1.68, "highest_NQR_line_MHz": 1.66}}}, "structure": {"cell": {"a": 8.342, "c": 5.039}, "sites": [["Ca", "6h", 0.3622, 0.0591, 0.25], ["Co", "2c", "1/3", "2/3", 0.25], ["C", "6h", 0.1417, 0.6953, 0.25], ["N", "6h", 0.0161, 0.7328, 0.25]], "relaxed_in": "r²SCAN", "starting_structure": "a guess, made by putting other elements into another crystal's structure, and relaxing or resizing it with learned potentials"}, "ground_state": {"method": "r²SCAN", "program": "dft", "energy_above_hull_meV_per_atom": 0, "magnetic_order": "none"}, "notes_on_the_results": {"notes": ["By Löwdin's projections, Co's d orbitals hold 7.80 electrons, and dxy + dx²−y² − (dxz + dyz)/2 − dz² is −0.45, with z along the axis of Vzz. These counts move charge from anions to cations, so they compare only between sites with like neighbours, and to about 0.03 electron. A positive imbalance makes Vzz more positive, but uneven p orbitals, which aren't counted, often outweigh it.", "Where the asymmetry is near 1, Vzz's sign and axis say little."]}, "run_times": {"this_property": ["r²SCAN single point with electric field gradients (20 atoms, 200 k-points): 13 s on 4 vCPUs (AMD EPYC).", "r²SCAN single point (20 atoms, 200 k-points): 24 s on 4 vCPUs (AMD EPYC).", "Together these used 2.5 vCPU-minutes."]}}